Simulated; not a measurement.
{"formula": "Sr2CaV2O8", "space_group": "R-3m", "property": "electric field gradients and quadrupole couplings", "method": {"name": "r²SCAN", "program": "dft", "known_error": "In our tests on 74 crystals, 83 quadrupole couplings of various elements lay typically 10% from the measured ones, and within 25% four times in five, though small ones can be far off."}, "notes": ["The gradients are for atoms at rest. Vzz is the tensor's principal value of largest size. A coupling is the size of eQVzz/h, for the isotope's tabulated quadrupole moment Q (Stone, IAEA, INDC(NDS)-0833, 2021). A site's number counts its element's sites in the structure's order.", "The remaining notes are on the crystal's structure and ground state.", "In our tests on thirteen oxides of pentavalent V, the gap in r²SCAN was from 13% narrower than the measured one to 30% wider, and more often wider."], "structure": {"cell": {"a": 5.592, "c": 19.776}, "sites": [["Sr", "6c", 0, 0, 0.1997], ["Ca", "3a", 0, 0, 0], ["V", "6c", 0, 0, 0.4033], ["O", "6c", 0, 0, 0.3187], ["O", "18h", 0.1657, 0.8343, 0.0982]], "relaxed_in": "r²SCAN", "starting_structure": "a calculated one from the Open Quantum Materials Database"}, "values": {"sites": {"Sr": {"Vzz_1e21_V_per_m2": -12.6, "asymmetry": 0.0, "isotope": "87Sr", "quadrupole_coupling_size_MHz": 93.1, "highest_NQR_line_MHz": 15.5}, "Ca": {"Vzz_1e21_V_per_m2": -4.89, "asymmetry": 0.0, "isotope": "43Ca", "quadrupole_coupling_size_MHz": 4.82, "highest_NQR_line_MHz": 1.03}, "V": {"Vzz_1e21_V_per_m2": -0.22, "asymmetry": 0.0, "Vzz_axis": "along c (towards a neighbouring O)", "isotope": "51V", "quadrupole_coupling_size_MHz": 0.278, "highest_NQR_line_MHz": 0.06}, "O1": {"Vzz_1e21_V_per_m2": 0.69, "asymmetry": 0.0, "isotope": "17O", "quadrupole_coupling_size_MHz": 0.428, "highest_NQR_line_MHz": 0.128}, "O2": {"Vzz_1e21_V_per_m2": -1.46, "asymmetry": 0.42, "isotope": "17O", "quadrupole_coupling_size_MHz": 0.901, "highest_NQR_line_MHz": 0.262}}}, "ground_state": {"method": "r²SCAN", "program": "dft", "energy_above_hull_meV_per_atom": 18, "magnetic_order": "none"}, "notes_on_the_results": {"notes": ["By Löwdin's projections, V's d orbitals hold 3.30 electrons, and dxy + dx²−y² − (dxz + dyz)/2 − dz² is −0.03, with z along the axis of Vzz. These counts move charge from anions to cations, so they compare only between sites with like neighbours, and to about 0.03 electron. A positive imbalance makes Vzz more positive, but uneven p orbitals, which aren't counted, often outweigh it."]}, "run_times": {"this_property": ["r²SCAN single point with electric field gradients (13 atoms, 245 k-points): 9 s on 4 vCPUs (AMD EPYC).", "r²SCAN single point (13 atoms, 245 k-points): 13 s on 4 vCPUs (AMD EPYC).", "Together these used 88 vCPU-seconds."]}}